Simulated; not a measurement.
{"title": "PH₂* → PH* + H*, at two neighbouring atoms of a step's edge (C–PH₂ and bare C) on otherwise H-covered 4H-SiC(0001) with bilayer steps", "sort": "decomposition of an adsorbed fragment", "process": "epitaxy on 4H-SiC from the vapour, or its doping, pretreatment or contamination", "equation": "PH₂* → PH* + H*", "surface": "H-covered 4H-SiC(0001) with bilayer steps: the face that ends in Si, with a strip of the top bilayer, four zigzag chains wide, that runs along ⟨11-20⟩ and repeats every eight. The slab is two atomic layers thinner between the strips. The site is at the edge that ends in atoms with one dangling bond each. At the other edge, a top atom of Si is bonded to the lower terrace, and one of C bears two H. The terraces are far narrower than an off-axis wafer's, and only one of the polytype's two sorts of bilayer is on top. Each dangling bond bears H, except at the reacting site. The site is two neighbouring atoms of a step's edge (C and C), of which the first bears PH₂ and the second nothing. What it costs to uncover a site isn't counted. In the equation, * marks a group on the surface.", "series": [{"series": "decomposition of an adsorbed fragment, as the face changes (reaction: PH₂* → PH* + H*; crystal: 4H-SiC; cover of the other sites: H; other atom's group: nothing)", "what_changes": "the face", "here": "(0001) with bilayer steps, at two neighbouring atoms of a step's edge (C–PH₂ and bare C)"}, {"series": "decomposition of an adsorbed fragment, as the reaction changes (crystal: 4H-SiC; face: (0001) with bilayer steps; cover of the other sites: H; site: two neighbouring atoms of a step's edge; other atom's group: nothing)", "what_changes": "the reaction", "here": "PH₂* → PH* + H*, at two neighbouring atoms of a step's edge (C–PH₂ and bare C)"}], "method": {"slab": "The slab has 6 atomic layers, and was built at the bulk's r²SCAN+rVV10 lattice constants. Its lowest two layers are held, as is the underside's ending of H. The top's reconstruction and cover were chosen, and weren't tested against others. For this record DFT relaxed all but the 96 held atoms of the slab's 225 (Si₈₀PC₈₀H₆₄), in a periodic cell of 12.30 by 21.30 Å at 90° (2.62 nm²) that is 22.5 Å high.", "dft": "Plane-wave PAW DFT in our DFT code, with a cutoff of 510 eV (around which the plane waves fade out), the single k-point (0.25, 0.25), Gaussian smearing of 0.02 eV and a dipole correction. Structures were converged on r²SCAN+rVV10's own forces, to 0.03 eV/Å unless a doubt says otherwise, by our optimiser, in which a learned potential only chooses the next point. Each energy is then a single point with a search for lower electronic states, magnetic ones included. The values in HSE06-D3(BJ), rev-vdW-DF2, RPBE and ωB97M-V are such single points on r²SCAN+rVV10's structures, and not those methods' own minima or saddles. RPBE has no dispersion term, so can put a state that dispersion binds, as it does a large adsorbed molecule, far too high.", "search": "Paths were searched with the potential PET-MAD (PET-MAD-S 1.6, learned from r²SCAN without spin), with D3(BJ) added. From 1 choice of reacting atoms it relaxed 95 poses with the bonds half made, tried to climb from 1 of them to saddles, and drove the bonds from 10 other starts, and found 11 paths, repeats included. One of the lowest paths was then tried in DFT. Each saddle has a negative curvature in DFT, and was followed down on both sides. A lower path, or another reaction altogether, may exist.", "clusters": "A value “on a cluster” is the slab's in ωB97M-V, plus the named method's less ωB97M-V's on C3H14PSi3, which is cut from each structure around the reacting atoms, with H on its 10 cut bonds. A gas is its own cluster. Those runs are our DFT code's, all-electron and scalar-relativistic, with the functionals in x2c-TZVPPall with added diffuse functions, and with no counterpoise correction. CCSD(T) is on restricted Hartree–Fock orbitals, with a frozen core and frozen natural orbitals, in x2c-TZVPPall, and MP2 adds the step to x2c-QZVPPall with diffuse functions, without extrapolating. Whatever the cluster leaves out, such as most of a molecule's binding by dispersion, stays the hybrid's. As a test of the cut, the change from r²SCAN+rVV10 to ωB97M-V in the barrier differs by 0.00 eV between cluster and slab, or 0% of that value.", "zero_point_terms": "They are harmonic, from the vibrations of 10 atoms at and around the reacting bonds, with all the others held. Each is for r²SCAN+rVV10's own states, and needn't suit a method whose value is between others."}, "known_errors": ["This sort of step missed our check against measurements. Against a barrier that we estimated from the measured lifetime of SiH₃ on Si(001) and an assumed prefactor, with zero-point terms added and the lowest of our mechanisms, r²SCAN+rVV10 was 0.34 eV too low (36% of its size). On the same structures the error was 0.34 eV (37%) in HSE06-D3(BJ), 0.53 eV (56%) in rev-vdW-DF2, 0.40 eV (43%) in RPBE.", "In 94 random steps of this kind, a second search with two to four times the tries found a path more than 0.1 eV lower, or one with no barrier, in 6, where barriers averaged 1.0 eV. Six slower ones hadn't ended, and neither search can find a mechanism that wasn't among its routes.", "On our structures, mostly of non-metals, VASP's single points repeated 133 of r²SCAN+rVV10's barriers to 0.008 eV on average (1% of their mean size), and 159 reaction energies to 0.012 eV (1%). A finer k-mesh moved such values by under 0.01 eV on average (under 1%), and by 0.17 eV at most.", "Energies are electronic ones, extrapolated to no smearing, with no zero-point, thermal or entropy terms and no spin–orbit coupling. They hold for this slab and coverage, and the slab's size wasn't varied for this case."], "reacting_bonds": {"site_and_mechanism": "the group's H moves to a surface C atom that is two bonds from its site", "bonds_to_form": ["H225–C31"], "bonds_to_break": ["P223–H225"]}, "outcome": "One saddle was found on the path.", "values": [{"quantity": "barrier", "definition": "The energy of the saddle less that of the path's start.", "eV": {"r²SCAN+rVV10": 0.56, "CCSD(T) on a cluster": 0.69, "HSE06-D3(BJ)": 0.54, "rev-vdW-DF2": 0.44, "RPBE": 0.49, "ωB97M-V": 0.72}, "agreement": "The slab's 4 methods with dispersion span 0.28 eV, or 50% of r²SCAN+rVV10's value.", "zero_point_term_to_add_eV": {"r²SCAN+rVV10": -0.1}}, {"quantity": "reverse barrier", "definition": "The energy of the saddle less that of the path's end.", "eV": {"r²SCAN+rVV10": 1.56, "CCSD(T) on a cluster": 1.79, "HSE06-D3(BJ)": 1.59, "rev-vdW-DF2": 1.46, "RPBE": 1.49, "ωB97M-V": 1.8}, "agreement": "The slab's 4 methods with dispersion span 0.34 eV, or 22% of r²SCAN+rVV10's value.", "zero_point_term_to_add_eV": {"r²SCAN+rVV10": -0.12}}, {"quantity": "reaction energy", "definition": "The energy of the path's end less that of the surface before the step. It's negative where the step releases energy. The product is the minimum in which this path ends, and may not be the lowest.", "eV": {"r²SCAN+rVV10": -1.05, "CCSD(T) on a cluster": -1.15, "HSE06-D3(BJ)": -1.09, "rev-vdW-DF2": -1.06, "RPBE": -1.04, "ωB97M-V": -1.13}, "agreement": "The slab's 4 methods with dispersion agree on the sign, and span 0.08 eV, or 8% of r²SCAN+rVV10's value. RPBE, without dispersion, has the same sign as r²SCAN+rVV10.", "zero_point_term_to_add_eV": {"r²SCAN+rVV10": 0.04}}], "rate_constants": {"about": "log₁₀ of rates in s⁻¹ over one saddle at one site, by harmonic transition-state theory. Each takes its method's energies, and r²SCAN+rVV10's quantum vibrations of the atoms that the zero-point terms cover, with those under 50 cm⁻¹ raised to that. The spread is that of the methods with dispersion. It isn't the whole error, since tunnelling, other paths, anharmonic motion and the other atoms' entropy are left out. None is given where a barrier is too low for the theory, or from a molecule that the method binds by under 3kT. They haven't been checked against measurements, and aren't rates of growth or etching.", "tables": [{"of": "From the path's start over the saddle.", "rates": [{"celsius": 1100, "log10_per_second": {"r²SCAN+rVV10": 11.1, "CCSD(T) on a cluster": 10.7, "HSE06-D3(BJ)": 11.2, "rev-vdW-DF2": 11.6, "RPBE": 11.4, "ωB97M-V": 10.5}, "spread_in_decades": 1.1}, {"celsius": 1350, "log10_per_second": {"r²SCAN+rVV10": 11.4, "CCSD(T) on a cluster": 11.0, "HSE06-D3(BJ)": 11.5, "rev-vdW-DF2": 11.8, "RPBE": 11.6, "ωB97M-V": 10.9}, "spread_in_decades": 0.9}, {"celsius": 1600, "log10_per_second": {"r²SCAN+rVV10": 11.7, "CCSD(T) on a cluster": 11.3, "HSE06-D3(BJ)": 11.7, "rev-vdW-DF2": 12.0, "RPBE": 11.8, "ωB97M-V": 11.2}, "spread_in_decades": 0.8}]}, {"of": "Backwards from the path's end over the saddle.", "rates": [{"celsius": 1100, "log10_per_second": {"r²SCAN+rVV10": 7.0, "CCSD(T) on a cluster": 6.2, "HSE06-D3(BJ)": 6.9, "rev-vdW-DF2": 7.4, "RPBE": 7.3, "ωB97M-V": 6.2}, "spread_in_decades": 1.2}, {"celsius": 1350, "log10_per_second": {"r²SCAN+rVV10": 7.9, "CCSD(T) on a cluster": 7.2, "HSE06-D3(BJ)": 7.8, "rev-vdW-DF2": 8.2, "RPBE": 8.1, "ωB97M-V": 7.1}, "spread_in_decades": 1.1}, {"celsius": 1600, "log10_per_second": {"r²SCAN+rVV10": 8.5, "CCSD(T) on a cluster": 7.9, "HSE06-D3(BJ)": 8.4, "rev-vdW-DF2": 8.8, "RPBE": 8.7, "ωB97M-V": 7.9}, "spread_in_decades": 0.9}]}]}, "states": {"about": "All of these are r²SCAN+rVV10's, unless a key names another method. An atom's number is its place in the cell, and a bonded neighbour is any atom within about 1.3 times the sum of the covalent radii, which at a saddle can be a mere contact. Energies count from the surface before the step, with any arriving gas far away. An imaginary wavenumber is from DFT's curvature along a direction that the optimiser's model gave, so its size is a lower limit. Stiff vibrations are the harmonic ones above 1300 cm⁻¹, of the atoms around the reacting bonds alone. Bader's charges are left out where their basins were doubtful, and on a slab with covalent bonds between like atoms, where their signs can mislead. Löwdin's are on another scale, and are too positive by the electrons that their orbitals miss, as their mean shows. Atoms' moments are Hirshfeld's. A slab's gap and edges are those of the whole thin slab at its k-points, surface states and underside included, so they aren't the material's own. Those points omit Γ, so they can overstate even the slab's gap, and serve only to compare states. The dipole is the whole cell's, and is positive where its positive end is on top.", "in_order": [{"state": "the surface before the step", "is": "a minimum", "energy_eV": 0.0, "lengths_Å": {"H225–C31": 3.47, "P223–H225": 1.43}, "stiff_vibrations_per_cm": [2178, 2186, 2323, 2333], "bonded_neighbours_Å": {"C31": "Si16 1.85, Si15 1.85, Si47 1.85", "P223": "H224 1.43, H225 1.43, C30 1.90", "H225": "P223 1.43"}, "loewdin_charges_e": {"C31": -0.78, "P223": 0.27, "H225": 0.02, "mean of all atoms": 0.04}, "moments_muB": {"cell": 1.0, "C31": 0.61}, "gap_eV": {"r²SCAN+rVV10": 1.63, "HSE06-D3(BJ)": 2.33}, "band_edges_from_the_vacuum_eV": {"r²SCAN+rVV10": {"highest_filled": -5.93, "lowest_empty": -4.29}, "HSE06-D3(BJ)": {"highest_filled": -6.3, "lowest_empty": -3.97}}, "dipole_e_Å": -2.38}, {"state": "the path's start", "is": "a minimum", "energy_eV": -0.05, "lengths_Å": {"H225–C31": 2.8, "P223–H225": 1.42}, "stiff_vibrations_per_cm": [2179, 2190, 2328, 2340], "bonded_neighbours_Å": {"C31": "Si16 1.85, Si47 1.85, Si15 1.85", "P223": "H225 1.42, H224 1.43, C30 1.89", "H225": "P223 1.42"}, "loewdin_charges_e": {"C31": -0.78, "P223": 0.26, "H225": 0.02, "mean of all atoms": 0.04}, "moments_muB": {"cell": 1.0, "C31": 0.61}, "gap_eV": {"r²SCAN+rVV10": 1.68, "HSE06-D3(BJ)": 2.37}, "dipole_e_Å": -2.39}, {"state": "the saddle", "is": "a saddle", "energy_eV": 0.51, "lengths_Å": {"H225–C31": 1.62, "P223–H225": 1.66}, "angles_deg": {"P223–H225–C31": 141}, "imaginary_wavenumber_per_cm": 1460, "stiff_vibrations_per_cm": [2177, 2185, 2315], "bonded_neighbours_Å": {"C31": "Si15 1.86, Si16 1.87, Si47 1.87", "P223": "H224 1.43, H225 1.66, C30 1.87, Si15 2.73", "H225": "P223 1.66"}, "loewdin_charges_e": {"C31": -0.83, "P223": 0.28, "H225": 0.07, "mean of all atoms": 0.04}, "moments_muB": {"cell": 1.0, "C31": 0.38, "P223": 0.32}, "gap_eV": {"r²SCAN+rVV10": 1.34, "HSE06-D3(BJ)": 1.94}, "dipole_e_Å": -2.38}, {"state": "the path's end", "is": "a minimum", "energy_eV": -1.05, "lengths_Å": {"H225–C31": 1.1, "P223–H225": 3.16}, "stiff_vibrations_per_cm": [2173, 2181, 2311, 3009], "bonded_neighbours_Å": {"C31": "H225 1.10, Si15 1.87, Si16 1.88, Si47 1.88", "P223": "H224 1.43, C30 1.86", "H225": "C31 1.10"}, "loewdin_charges_e": {"C31": -0.94, "P223": 0.21, "H225": 0.21, "mean of all atoms": 0.04}, "moments_muB": {"cell": 1.0, "P223": 0.7}, "gap_eV": {"r²SCAN+rVV10": 1.91, "HSE06-D3(BJ)": 2.5}, "dipole_e_Å": -2.4}]}, "structures": {"about": "Positions in Å of the reacting groups and the atoms that hold them, with the vacuum along +z. The slab is periodic in its plane, so two bonded atoms may be printed a cell apart. The minima and saddles are r²SCAN+rVV10's.", "the path's start": "Si15 6.15 8.72 12.77; Si16 9.24 8.77 12.76; C30 4.63 9.66 12.21; C31 7.68 9.48 12.07; Si47 7.69 9.75 10.24; P223 4.68 11.21 13.30; H224 4.43 10.53 14.53; H225 6.09 11.25 13.55", "the saddle": "Si15 6.15 8.61 12.74; Si16 9.20 8.81 12.78; C30 4.66 9.63 12.19; C31 7.62 9.57 12.13; Si47 7.67 9.76 10.27; P223 5.17 11.12 13.19; H224 5.11 10.46 14.46; H225 6.75 10.72 12.85", "the path's end": "Si15 6.16 8.74 12.76; Si16 9.22 8.76 12.75; C30 4.61 9.66 12.19; C31 7.68 9.62 12.12; Si47 7.69 9.74 10.25; P223 4.64 11.19 13.27; H224 4.43 10.48 14.49; H225 7.67 10.64 12.55"}, "run_times": ["relaxations with the learned potential PET-MAD and D3(BJ) (225 atoms): 58 s on 8 vCPUs (AMD EPYC).", "search for the step's paths with the learned potential PET-MAD and D3(BJ) (225 atoms): 1,041 s on 16 vCPUs (AMD EPYC).", "r²SCAN+rVV10 relaxation in our DFT code, with the learned potential PET-MAD choosing the steps (225 atoms): 312 s on 16 vCPUs (AMD EPYC).", "r²SCAN+rVV10 single point in our DFT code, with a search for lower electronic states, 4 runs (225 atoms): 302 to 406 s each on 16 vCPUs (AMD EPYC, Intel Xeon).", "r²SCAN+rVV10 search for saddles and their ends in our DFT code, with the learned potential PET-MAD choosing the steps (225 atoms): 1,915 s on 16 vCPUs (AMD EPYC).", "rev-vdW-DF2 single point in our DFT code, with a search for lower electronic states (225 atoms): 225 s on 16 vCPUs (Intel Xeon).", "RPBE single point in our DFT code, with a search for lower electronic states (225 atoms): 133 s on 16 vCPUs (AMD EPYC).", "HSE06-D3(BJ) single point in our DFT code, with a search for lower electronic states (225 atoms): 24 s on one H200.", "ωB97M-V single point in our DFT code, with a search for lower electronic states (225 atoms): 93 s on one H200.", "rev-vdW-DF2 single points on 3 structures in our DFT code, with a search for lower electronic states (225 atoms): 550 s on 16 vCPUs (Intel Xeon).", "RPBE single points on 3 structures in our DFT code, with a search for lower electronic states (225 atoms): 564 s on 16 vCPUs (AMD EPYC).", "HSE06-D3(BJ) single points on 3 structures in our DFT code, with a search for lower electronic states (225 atoms): 75 s on one H200.", "ωB97M-V single points on 3 structures in our DFT code, with a search for lower electronic states (225 atoms): 264 s on one H200.", "r²SCAN+rVV10 force constants by finite differences in our DFT code, 4 runs (225 atoms): 1,904 to 2,554 s each on 16 vCPUs (AMD EPYC).", "single points of a molecule or a capped cluster in HSE06-D3(BJ), ωB97M-V, r²SCAN+rVV10, in a triple-zeta basis, in our DFT code, 4 runs (21 atoms): 36 to 62 s each on 8 vCPUs (Intel Xeon).", "CCSD(T) of a molecule or a capped cluster in a triple-zeta basis, with MP2 in a quadruple-zeta one, in our DFT code, 4 runs (21 atoms): 321 to 774 s each on 16 vCPUs (AMD EPYC, Intel Xeon)."]}